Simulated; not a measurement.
{"formula": "ZnIn2O4", "space_group": "Fd-3m", "property": "point defect", "of": {"defect": "Zn vacancy"}, "method": {"name": "r²SCAN supercell at one k-point, searched from several starting structures in PBEsol, corrected for its size, and set against HSE06's band edges", "program": "VASP 6.6.1, with our DFT code for the band edges and the permittivity, and pydefect 0.10.1 for the correction", "known_error": "This sort of defect wasn't checked systematically, but donors' levels deeper than 0.1 eV were 0.4 eV from measured ones on average, and anion vacancies' 0.6 eV, and localised holes were up to 0.8 eV too deep; formation energies were 0.5 eV off for Schottky and Frenkel pairs, nearly all in halides, and a like calculation of neutral oxygen vacancies was 0.8 eV off."}, "notes": ["At a charge of 0 or above, the vacancy's holes can bond the anions around it in many ways. So further starting structures brought those anions together, or moved one towards the empty site. The most promising new structures, if any, were also relaxed in r²SCAN, and count where it finds them clearly lower. A still lower one isn't ruled out.", "O₂ is taken as no richer than at 1000 K and 1 bar, and all else is at 0 K.", "The remaining notes are on the crystal's structure and ground state.", "The gap of an oxide of Zn, Cd, In or tetravalent Sn in r²SCAN is often half the real one."], "caution": "Some of these results are doubtful; see the notes after them.", "structure": {"origin_choice": 2, "cell": {"a": 8.925}, "sites": [["Zn", "8a", 0.125, 0.125, 0.125], ["In", "16d", 0.5, 0.5, 0.5], ["O", "32e", 0.256, 0.256, 0.256]], "relaxed_in": "r²SCAN", "starting_structure": "a calculated one from the Materials Project"}, "values": {"host_band_gap_eV": 2.95, "stable_charges": null, "transition_levels": [{"charges": "0/-1", "above_valence_band_eV": null, "below_conduction_band_eV": null}, {"charges": "-1/-2", "above_valence_band_eV": 1.51, "below_conduction_band_eV": 1.44, "kind": "hole localised at the defect"}], "formation_energy_with_fermi_level_at_valence_band_top_eV": {"+4": 2.23, "+2": 2.98, "0": null, "-1": 6.29, "-2": 7.79}, "formation_energy_with_fermi_level_in_mid_gap_eV": 4.81, "growth_for_these_energies": {"favours_the_defect": "most", "chemical_potentials_from_elements_at_0_K_eV": {"Zn": -2.17}, "in_equilibrium_with": ["the phases into which the crystal would decompose, in its place", "O₂ gas at 1000 K and 1 bar", "solid ZnO from the Materials Project"]}, "opposite_growth": {"chemical_potentials_from_elements_at_0_K_eV": {"Zn": -0.21}, "in_equilibrium_with": ["the phases into which the crystal would decompose, in its place", "solid In₂O₃ from the Materials Project", "solid ZnO from the Materials Project", "solid InO from Alexandria"], "adds_to_formation_energy_eV": 1.97}, "unpaired_electrons": {"-1": 1, "-2": 0}, "capture_of_a_carrier": {"charge_before": -1, "captures": "electron", "zero_phonon_line_eV": 1.44, "relaxation_energy_eV": 0.77, "mean_phonon_energy_meV": 53, "huang_rhys_factor": 14.6, "classical_barrier_to_nonradiative_capture_eV": 0.14, "emission_peak_if_radiative_eV": 0.67, "emission_width_at_300_K_eV": 0.54}}, "ground_state": {"method": "r²SCAN", "program": "our DFT code", "energy_above_hull_meV_per_atom": 33, "magnetic_order": "none"}, "notes_on_the_results": {"notes": ["Charges from +4 to −2 were calculated, in a supercell of 84 atoms whose images lie 10.9 Å apart. There, at one mean-value k-point, away from Γ, VASP relaxed 30 defect structures with PBEsol, and then, with r²SCAN, the best at each charge that the defect held. A relaxation stops, often at its first step in the second functional, once it is predicted to gain under 4 meV more in the first or 8 meV in the second, and that gain is counted. One that runs out of steps may have up to 50 meV left. The size correction (after Kumagai and Oba) uses a static permittivity of 10.5.", "Aligned by the mean electrostatic potential, HSE06's valence-band top lies 0.77 eV below r²SCAN's, and its conduction-band bottom 0.25 eV above r²SCAN's, whose gap is 1.93 eV with the supercell's settings. Unless it is said below, a deep level stays put while those edges move, so its depth changes by that edge's shift.", "The level (0/−1) isn't given: a further hole may well be held like the one before it, but this method can't show how deeply. At the level (−1/−2) the hole is localised on a single O (one with 3 In neighbours). Its energy is taken from the orbital that it empties, in the distorted cell with that orbital filled, since r²SCAN would spread it out, and moves with the valence-band top from r²SCAN to HSE06.", "At a charge of −2, its 4 nearest O (at first 2.02 Å away) move about 0.2 Å outwards. At a charge of +2, with two unpaired electrons and 76% of the atoms' spin on two O, one O atom nearby moves 2.1 Å, into the empty site, and then has 1 O at 1.28 Å. At a charge of +4, one O atom nearby moves 1.9 Å, into the empty site, and then has 2 O at 1.36 to 1.51 Å, while one other O atom moves 1.9 Å towards the site, and 4 atoms have between them formed 3 O–O bonds of 1.36 to 1.51 Å. At a charge of −1 the defect has the localised hole. 69% of its orbital is on one O, with 6% on another O nearby. The first O's 3 bonds to In, of 2.08 Å, lengthen by 0.07 Å.", "These energies put the crystal 33 meV per atom above its competing phases of other formulas, so it is taken as level with them, which narrows the chemical potentials' range or fixes them.", "At a charge of −1 the defect can capture an electron from the conduction-band bottom, which frees 1.44 eV. The atoms then move, by 2.1 amu^½ Å in mass-weighted distance, and give 0.77 eV to phonons, so the emission peaks at 0.67 eV. Of that relaxation, 0.28 eV is the correction for the cell's size, mostly for the ions' polarisation beyond it. The motion and its forces are only those within the cell. By the forces that set off that motion, the phonons' mean energy is 53 meV, and so the Huang–Rhys factor is 15. That makes the band 0.48 eV wide at half its height in the cold, and 0.54 eV at 300 K. The two states' parabolas cross 0.14 eV up, which is the classical barrier to capture without light. Any error in HSE06's gap passes into these energies. Stiff modes rule the phonons' mean energy, so the Huang–Rhys factor is a lower bound. In our tests in GaN, this method's emission peaks were 0.15 to 0.9 eV too low.", "These further numbers aren't settled. By r²SCAN's own states, at +4, +3, +2, +1, 0, −1 and −2, without the trapped one, the metastable (0/−1) lies 0.48 eV above the valence-band top, and (+2/−2) lies 1.20 eV above the valence-band top. A carrier in a wide orbital is counted from its band edge there, and moves with it from r²SCAN to HSE06. The energy of so spread a hole depends on the cell. At its one k-point, the perfect crystal's highest filled level lies 0.02 eV below the valence-band top.", "By this method a hole also traps itself in the perfect crystal, by perhaps 0.20 eV, so no more than the rest of its depth binds it to the defect. Whether a charge more positive than 0 is stable isn't known, since that turns on an energy that this method can't give.", "These numbers aren't settled, and are only for information. The charges that came out stable are +4, +2, −1 and −2. With the Fermi level at the valence-band top, the formation energy came out at 2.63 eV at a charge of +3, 4.34 eV at +1 and 6.05 eV or less at 0. A bound isn't a run's energy, but that of the next charge with a weakly bound carrier added. Counted from the valence-band top, the runs put the level (+4/+2) at 0.38 eV and the level (+2/−1) at 1.10 eV.", "The size correction reaches 2.1 eV, so the energy at a charge of +4 is less sure. Each charge's spin was chosen at a k-point that splits degenerate levels, and in PBEsol unless another came close there, so a higher one may be the true one. Only the nearest neighbours are listed, so longer bonds may be left out. HSE06 often makes so wide a gap too narrow, by a few tenths of an eV or, in the widest, by over 2 eV, so levels may lie further from one edge or both than is given, and one just inside the true gap may be missed. The edges' error also passes into the formation energies of charged states, and of those with a shallow or localised carrier.", "The remaining notes are on the crystal's structure and ground state.", "Learned potentials relaxed some other structures of this formula and put them higher, and DFT didn't calculate them, so one may still be lower."]}, "run_times": {"this_property": ["Our DFT code, r²SCAN single point (14 atoms, 4×4×4 k-mesh): 4 s on 4 vCPUs (Intel Xeon 6975P-C).", "Our DFT code, HSE06 single point (14 atoms, 4×4×4 k-mesh): 18 s on 16 vCPUs (Intel Xeon).", "Our DFT code, r²SCAN single point with band energies (14 atoms, 5×5×5 k-mesh, bands at 4 k-points): 6 s on 4 vCPUs (Intel Xeon 6975P-C).", "Our DFT code, r²SCAN DFPT Γ-point phonons, permittivity and Born charges with their ground state (14 atoms, 5×5×5 k-mesh, further k-points of its own for the field's response): 2.7 min on 4 vCPUs (AMD EPYC).", "pydefect, finite-size charge corrections, 37 runs: 2 to 4 s each on 4 vCPUs, summing to 88 s.", "Its runs, timed or not, include those on the perfect crystal, and any on an element, but not those behind its hull of competing phases."]}}